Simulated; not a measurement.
{"formula": "Cs2Zn3O4", "space_group": "Ibam", "property": "lattice thermal conductivity", "of": {"temperature_K": 600}, "method": {"name": "the phonons' Boltzmann equation with three-phonon, four-phonon and isotope scattering, and wave-like tunnelling between branches, on forces from r²SCAN", "program": "The DFT code, phono3py 4.13 and FourPhonon 1.3, with our own scripts for the force constants", "known_error": "In our tests near 300 K, some in PBEsol, crystals that were too anharmonic for this method or had imaginary modes came out at 0.3 to 4 times the measured value."}, "notes": ["The crystal is taken as perfectly ordered, and any mixing of its elements on one kind of site, as in a solid solution, would usually lower the conductivity, and greatly if their masses differ widely.", "An element's sites are numbered in the order in which the structure lists them.", "Wavevectors q are in the reciprocal axes of the conventional cell.", "The remaining notes are on the crystal's structure and ground state.", "The gap in r²SCAN is typically 20 to 30% too narrow, by our tests."], "caution": "Some of these results are doubtful; see the notes after them.", "values": {"conductivity_W_per_m_K": null}, "structure": {"cell": {"a": 5.231, "b": 9.681, "c": 12.172}, "sites": [["Cs", "8j", 0.2495, 0.3778, 0], ["Zn", "4a", 0, 0, 0.25], ["Zn", "8g", 0, 0.2913, 0.25], ["O", "16k", 0.2094, 0.1389, 0.1681]], "relaxed_in": "r²SCAN", "starting_structure": "a calculated one from the Open Quantum Materials Database"}, "ground_state": {"method": "r²SCAN", "program": "dft", "energy_above_hull_meV_per_atom": 0, "magnetic_order": "none"}, "notes_on_the_results": {"notes": ["The conductivity isn't settled, since in displacements as large as thermal motion's at 600 K the cubic forces are 33.9% of the harmonic ones, and we trust force constants of the lattice at rest only up to 30%. Its phonons' widths are on average 7.2% of their frequencies. The fitted force constants give no imaginary phonon.", "The solution itself came to 1.45 W/(m K), as a mean over directions. That and the figures below may be far off, and count as no values. In our tests, crystals that were too anharmonic mostly came out at 0.4 to 0.9 times their measured conductivities, but CuI at 4 times. The force constants were fitted to the forces in 78 randomly displaced supercells, with Born charges found by perturbation theory with r²SCAN.", "By direction, the solution came to 2.08 W/(m K) along a, 1.55 along b and 0.71 along c.", "The heat capacity is 2.33 MJ/(m³ K). In displacements as large as classical thermal motion's, the cubic forces are 34% of the harmonic ones. The strongest bonds set that figure, which says little of a loosely held atom. Over all the modes, most of which carry little heat, the phonons' widths are on average 7.2% of their frequencies. Four-phonon collisions make 20% of the scattering of those that carry the heat.", "Half of the heat is carried by phonons below 55 cm⁻¹, and nine tenths below 208, in a spectrum that reaches 564 and whose widest gap runs from 242 to 273. Half is carried by free paths of over 2.9 nm, in modes that hold 3.7% of the heat capacity. Half is carried by phonons that are faster than 2.0 km/s, and half by those that live longer than 1.4 ps. These medians follow whichever modes still carry the heat, so more scattering can raise them. Those figures are of the mean over directions. In the worst one, half of the heat is carried by modes that hold 0.21% of the heat capacity, and the carriers' velocities have a median component that way of 1.7 km/s, and their lifetimes a median of 4.4 ps. In the best, those are 3.3%, 1.6 km/s and 1.2 ps.", "By frequency, in steps of 50 cm⁻¹ from zero, the shares of the heat are 49, 22, 12, 6, 5, 0 and 2%, with 4% above 350. By branch, counted from the lowest at each wavevector, the first 6 carry 15, 18, 15, 1, 1 and 3%, and the other 48 together 46%.", "These are the 8 modes with the largest shares of the heat on this mesh of 450 wavevectors, each with its number of equivalent wavevectors, its frequency, speed and lifetime, and their joint share: branch 3 at q = (0, 0, 1/5), ×2, 22 cm⁻¹, 3.9 km/s, 16 ps, 2.1%; branch 1 at q = (1/9, 0, 1/5), ×4, 21 cm⁻¹, 2.6 km/s, 14 ps, 1.8%; branch 3 at q = (0, 1/5, 0), ×2, 26 cm⁻¹, 3.6 km/s, 12 ps, 1.8%; branch 1 at q = (0, 1/5, 1/5), ×4, 19 cm⁻¹, 2.1 km/s, 20 ps, 1.7%; branch 3 at q = (1/9, 0, 0), ×2, 30 cm⁻¹, 3.8 km/s, 9.3 ps, 1.6%; branch 3 at q = (1/9, 0, 1/5), ×4, 32 cm⁻¹, 3.3 km/s, 6.1 ps, 1.3%; branch 2 at q = (1/9, 1/5, 1/5), ×8, 24 cm⁻¹, 2.5 km/s, 5.5 ps, 1.1%; branch 2 at q = (0, 1/5, 1/5), ×4, 21 cm⁻¹, 2.6 km/s, 7.0 ps, 0.9%. The modes nearest Γ also stand for the longer waves that the mesh misses, so their shares, and those of the lowest frequencies, depend on the mesh. The four-phonon rates are sampled at random, so the lifetime and share of a mode that is scattered mostly that way can be far off.", "It would be 19% higher without four-phonon scattering, 1% higher with one isotope of each element, and 2% lower by relaxation times, which treat every collision as resisting the flow. Tunnelling between modes gives 30% of it, or 0.43 W/(m K), which is left out of the shares of the heat above. Our own correction for the longest sound waves, which phono3py's mesh samples poorly, gives 6% of the conductivity. In grains of 100 nm, whose walls scatter every phonon, it is 1.36 W/(m K), or 94% as much. That includes 0.43 W/(m K) of tunnelling, which was calculated again with the walls' scattering added to the modes' widths. Of the heat in those grains, tunnelling aside, half is carried below 62 cm⁻¹ and nine tenths below 211, and the lowest three branches carry 45%. With tunnelling, the conductivity within such a grain is 1.99 W/(m K) along a, 1.47 along b and 0.62 along c. Tunnelling isn't calculated again for the mean values without four-phonon scattering and with one isotope of each element, but is held at 0.43 W/(m K).", "By the fitted force constants, the lowest optical mode at Γ is 45 cm⁻¹, moving the atoms mostly along a, with 50% of its kinetic energy on Cs, 39% on Zn (24% on Zn2 and 15% on Zn1) and 12% on O; and the lowest mode of the waves that double the cell, at q = (1/2, 0, 1/2), is 19 cm⁻¹, with 99% of its kinetic energy on Cs. Under 40 cm⁻¹ the fit can be off by tens of cm⁻¹, and can hide a weak instability. A mode can be low because its atoms are heavy, so these shares needn't show which atom is held most loosely.", "At 600 K its phonons are strongly damped. Heat then also shifts their frequencies, which is left out, and can change the value by a third or more.", "A separate calculation of its harmonic spectrum, by frozen waves, found no imaginary mode at its own wavevectors."]}, "run_times": {"this_property": ["Drawing of randomly displaced supercells: 3 s on 4 vCPUs (Intel Xeon).", "r²SCAN single point, 80 runs: from 5 s (72 atoms, 4 k-points) to 45 s (90 atoms, 6 k-points) on 16 vCPUs, summing to 22 min.", "r²SCAN single point, 2 runs (54 atoms, 3 k-points): 17 s each on 4 vCPUs (Intel Xeon).", "r²SCAN DFPT permittivity and Born charges with their ground state (18 atoms, 45 k-points, further k-points of its own for the field's response): 26 s on 16 vCPUs (Intel Xeon).", "phono3py and FourPhonon, phonon Boltzmann transport with three-phonon scattering and randomly sampled four-phonon processes, after a fit of force constants to given forces (18 atoms, 450 three-phonon q-points): 4.3 min on 16 vCPUs (AMD EPYC).", "Together these used 7.2 vCPU-hours."]}}